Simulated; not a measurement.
{"step": "SiHCl* → SiCl* + H*", "face": "CoSi₂(110)", "about": "Part of a network of reactions for the thermal atomic layer deposition of CoSi2 on itself. The slab was cut from the crystal at rev-vdW-DF2's lattice (a = 5.349 Å), and is 7.6 Å thick, with its lowest 60% of atoms held and Co and Si outermost. In rev-vdW-DF2 its surface energy is 16% above that of the lowest face that was tried, (111), at chemical potentials midway between those of the film's equilibria with its two neighbouring solids. In rev-vdW-DF2's tests of this slab with Cl, CO and an adatom, a finer k-mesh than the energies' moved an energy of adsorption by up to 0.03 eV (1.8%), a wider cell (where the site was the same) by 0.02 eV (1.3%), and more held layers by 0.03 eV (1.8%), where the percentages are of those energies' mean size.", "method": "Plane-wave PAW DFT in our DFT code. rev-vdW-DF2 made the structures and vibrations, from starts that learned potentials proposed, and r²SCAN+rVV10, optB88-vdW and RPBE are single points on those structures. optB88-vdW is close kin to rev-vdW-DF2, so their agreement shows little, and RPBE has no dispersion, so it binds large fragments too weakly. A star marks what is adsorbed. Each fragment is alone in its cell on a clean face, where a film that grows is crowded and rough. Energies are electronic, with no zero-point energy unless they say so. The slab is Co30Si60, with its lowest 54 atoms held, in a cell of 1.21 nm² by 25 Å, with a dipole correction. Its k-mesh is 2×2 shifted for structures and 3×3 shifted for energies, which are extrapolated from a Gaussian smearing of 0.2 eV. Each energy had a search for lower electronic states. rev-vdW-DF2's also tested for a magnet, and the other methods have spin only where it found one. Wavenumbers are with the slab held still, so by the reduced mass the stretch of a bond to one of its atoms is too low, by up to about half where that atom is much the lighter. Reactants and products are each at their lowest found, and apart, from runs that aren't among those timed here. Atoms count as bonded within 1.22 times the sum of their covalent radii plus 0.1 Å, and hollows of different stacking aren't told apart.", "search": "The learned potential PET-MAD began 18 scans and 40 guesses with the bonds half made, and refined the lowest, which it also tried at 24 other places. Another learned potential climbed from 32 copies of the lowest tops. DFT tried 2 of the lowest paths, and a lower one may exist. Moves between sites and conformers are taken to be faster than the step. One calculator jumped between all these structures, which is the likely cause of any warning on its trajectory's energy.", "known_errors": ["Against 15 barriers of small molecules on Ru, Rh, Ir and NiAl, derived from measurements (three are those of functionals that match molecular beams, one of them RPBE), the mean absolute error was 0.41 eV (46% of the mean size) in rev-vdW-DF2, 0.50 (55%) in r²SCAN+rVV10, 0.35 (39%) in optB88-vdW and 0.16 (18%) in RPBE. On average rev-vdW-DF2 put the 7 from the gas 0.56 eV (77%) too low, the 5 splittings on the surface 0.29 eV (31%) too low and the 3 recombinations 0.28 eV (22%) too high. In rev-vdW-DF2, 29 differences between them of over 0.2 eV (0.87 on average) were 58% off, and 86% had the right sign. So rev-vdW-DF2 missed our pass mark (0.2 eV and 25%, with differences under 50% off and 85% right in sign). RPBE met it. Trends between faces are barely tested. No measured case had a halogen, a precursor or a large ligand, or was on Mo or a silicide.", "A random 162 steps were searched again on PET-MAD alone, about three times as hard and from another seed. In rev-vdW-DF2 its top was over 0.1 eV lower (about 14% of a typical barrier) in 24, and that much higher in 11. Only 10 of the lower ones were converged saddles that lead to the products, and those were at most 0.5 eV lower.", "As a test of the program alone, VASP made r²SCAN+rVV10 single points on the same structures for 1099 steps of smaller fragments without spin. Its barriers differed from our DFT code's by a mean 0.004 eV (0.6% of their mean size), and by at most 0.03."], "outcome": "The top is a saddle that was converged on DFT's forces, with a negative curvature along its mode. DFT relaxations from its two sides gave the structures before and after it. Those could stop at 0.05 eV/Å, so either may be a shelf and no true minimum.", "top_above_the_reactants_eV": {"rev-vdW-DF2": 0.03, "r²SCAN+rVV10": -0.04, "optB88-vdW": 0.14, "RPBE": -0.03, "range": "0.18 eV, of values near zero (0.18 eV without RPBE)"}, "reaction_energy_eV": {"rev-vdW-DF2": -0.46, "r²SCAN+rVV10": -0.69, "optB88-vdW": -0.3, "RPBE": -0.51, "range": "0.39 eV, 80% of their mean size (0.39 eV without RPBE)", "signs": "agree"}, "rates": {"about": "By transition-state theory, at kT/h over the highest in free energy of the top and the two sides, with no tunnelling, diffusion or count of equivalent paths. Where two fragments meet, a constant is per site, and is to be multiplied by both coverages. The adsorbate's atoms vibrate harmonically on a rigid slab, with imaginary modes and those under 50 cm⁻¹ raised to that, which understates the entropy of what is loosely bound.", "°C": [200, 300, 400], "forward": {"rev-vdW-DF2_zero_point_change_to_the_top_eV": -0.07, "rev-vdW-DF2_prefactor_over_the_top_at_300_°C_per_s": "4.8e+12", "log10_rate_constant_per_s": {"rev-vdW-DF2": [13.0, 13.0, 13.0], "r²SCAN+rVV10": [13.0, 13.1, 13.1], "optB88-vdW": [11.8, 12.0, 12.2], "RPBE": [13.0, 13.1, 13.1], "range": [1.2, 1.1, 0.9], "range_without_RPBE": [1.2, 1.1, 0.9]}}, "backward": {"rev-vdW-DF2_zero_point_change_to_the_top_eV": -0.04, "rev-vdW-DF2_prefactor_over_the_top_at_300_°C_per_s": "8.8e+12", "log10_rate_constant_per_s": {"rev-vdW-DF2": [8.0, 9.0, 9.6], "r²SCAN+rVV10": [5.6, 7.1, 8.1], "optB88-vdW": [8.6, 9.4, 10.0], "RPBE": [7.5, 8.6, 9.4], "range": [3.0, 2.3, 1.9], "range_without_RPBE": [3.0, 2.3, 1.9]}}}, "in_rev-vdW-DF2": {"apart": {"SiHCl*": "Si to 1 Co and 2 Si", "H*": "H to 1 Co and 1 Si", "SiCl*": "Si to 2 Co and 4 Si"}, "along_the_path": {"before": {"eV_against_the_top_on_the_structures_mesh": -0.02, "parting_Si1–H2_Å": 1.81, "bonded": "Si to 1 Co and 2 Si; H to 1 Co"}, "top": {"eV_against_the_top_on_the_structures_mesh": 0.0, "parting_Si1–H2_Å": 2.16, "bonded": "Si to 1 Co and 4 Si; H to 1 Co"}, "after": {"eV_against_the_top_on_the_structures_mesh": -0.38, "parting_Si1–H2_Å": 3.66, "bonded": "Si to 2 Co and 4 Si; H to 1 Co and 1 Si"}}, "at_the_top": {"bonds_to_the_slab_Å": {"Si1–Co(s)": [2.31], "Si1–Si(s)": [2.48, 2.48, 2.88, 2.92], "H2–Co(s)": [1.53]}, "own_bonds_Å": {"Si1–Cl3": 2.07}, "bader_charge_e": -0.09, "bader_charges_e": {"Si1": 0.83, "H2": -0.2, "Cl3": -0.72}, "work_function_eV": {"clean": 5.09, "with_it": 5.17}, "d_band_centre_of_the_bonded_atoms_when_clean_eV": -1.17, "largest_move_of_a_slab_atom_Å": 0.17, "wavenumbers_cm-1": "113i 62 68 195 226 262 366 541 1817", "structure_Å": "Si1 0.00 0.00 1.30; H2 2.02 0.68 1.66; Cl3 -0.24 -0.07 3.35; Co(s) 1.89 0.65 0.14; Si(s) -2.30 1.17 0.02; Si(s) -1.13 -2.37 0.01; Si(s) 0.00 2.10 -0.02; Si(s) 1.30 -1.66 -0.02"}}, "notes": ["In r²SCAN+rVV10 the top lies below the reactants or the products, so the barrier is only the rise to the higher of those."], "run_times": ["a search for a fragment's poses with the learned potential PET-MAD (93 atoms): 161 s on 16 vCPUs (AMD EPYC).", "a search for a step's saddles with the learned potential PET-MAD (93 atoms): 756 s on 16 vCPUs (AMD EPYC).", "rev-vdW-DF2 search for a saddle and its ends in our DFT code, with the learned potential PET-MAD choosing the steps, 2 runs (93 atoms): 355 to 477 s each on 16 vCPUs (AMD EPYC).", "rev-vdW-DF2 relaxation of a slab in our DFT code (90 atoms): 25 s on 16 vCPUs (AMD EPYC).", "rev-vdW-DF2 single point on a slab in our DFT code, with a search for lower electronic states, 3 runs (90 to 93 atoms): 59 to 470 s each on 16 vCPUs (AMD EPYC, Intel Xeon).", "r²SCAN+rVV10 single point on a slab in our DFT code, with a search for lower electronic states, 2 runs (90 to 93 atoms): 132 to 143 s each on 16 vCPUs (AMD EPYC).", "optB88-vdW single point on a slab in our DFT code, with a search for lower electronic states, 2 runs (90 to 93 atoms): 70 to 154 s each on 16 vCPUs (AMD EPYC, Intel Xeon).", "RPBE single point on a slab in our DFT code, with a search for lower electronic states, 2 runs (90 to 93 atoms): 38 to 48 s each on 16 vCPUs (AMD EPYC).", "searches for saddles and their ends with a learned potential, and not DFT (93 atoms): 23 s on one shared H100.", "rev-vdW-DF2 force constants of an adsorbate by finite differences in our DFT code (93 atoms): 350 s on 16 vCPUs (AMD EPYC)."]}